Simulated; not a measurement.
{"formula": "TlPd2S3", "space_group": "P-3m1", "property": "electric field gradients and quadrupole couplings", "method": {"name": "r²SCAN", "program": "dft", "known_error": "In our tests on 74 crystals, 83 quadrupole couplings of various elements lay typically 10% from the measured ones, and within 25% four times in five, though small ones can be far off."}, "notes": ["The gradients are for atoms at rest. Vzz is the tensor's principal value of largest size. A coupling is the size of eQVzz/h, for the isotope's tabulated quadrupole moment Q (Stone, IAEA, INDC(NDS)-0833, 2021). A site's number counts its element's sites in the structure's order.", "Spin–orbit coupling is left out, which can move the gradients at and beside Tl. In our tests it moved some heavy elements' by next to nothing, and Bi's in Bi₂Se₃ by over half.", "We haven't compared a gradient at Tl with measurement, so the known error doesn't cover it."], "caution": "Some of these results are doubtful; see the notes after them.", "structure": {"cell": {"a": 7.067, "c": 6.016}, "sites": [["Tl", "2d", "1/3", "2/3", 0.3847], ["Pd", "1a", 0, 0, 0], ["Pd", "3e", 0.5, 0, 0], ["S", "6i", 0.1696, 0.8304, 0.7993]], "relaxed_in": "r²SCAN", "starting_structure": "a calculated one from the Open Quantum Materials Database"}, "values": {"sites": {"Tl": {"Vzz_1e21_V_per_m2": -18.3, "asymmetry": 0.0}, "Pd1": {"Vzz_1e21_V_per_m2": null}, "Pd2": {"Vzz_1e21_V_per_m2": null}, "S": {"Vzz_1e21_V_per_m2": -4.43, "asymmetry": 0.32, "Vzz_axis": "at 50° to its shortest bond (to Pd)", "isotope": "33S", "quadrupole_coupling_size_MHz": 7.44, "highest_NQR_line_MHz": 3.78}}}, "ground_state": {"method": "r²SCAN", "program": "dft", "energy_above_hull_meV_per_atom": 0, "magnetic_order": "none"}, "notes_on_the_results": {"notes": ["In 10²¹ V/m², Vzz comes out as +1.79 (asymmetry 0.00) at Pd1 and −1.11 (asymmetry 0.66) at Pd2. That isn't given as a value, since it's what is left of large parts that cancel, on which our codes have disagreed.", "By Löwdin's projections, S's p orbital along the axis of Vzz holds 1.57 electrons, and the two across it 1.46 each on average. These counts move charge from anions to cations, so they compare only between sites with like neighbours, and to about 0.03 electron. In our tests an imbalance of under 0.2 electron followed the gradient poorly.", "The remaining notes are on the crystal's structure and ground state.", "Without spin–orbit coupling, a narrow gap in r²SCAN of a compound of Sb, Te, Hg or Tl can be too wide as well as too narrow."]}, "run_times": {"this_property": ["r²SCAN single point with electric field gradients (12 atoms, 162 k-points): 21 s on 4 vCPUs (Intel Xeon).", "r²SCAN single point (12 atoms, 162 k-points): 21 s on 4 vCPUs (Intel Xeon).", "Together these used 2.8 vCPU-minutes."]}}